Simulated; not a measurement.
{"film": "amorphous SiOₓ with x = 1.75", "guest": "Pt", "method": "Plane-wave PAW DFT in our DFT code, at Γ, in fixed periodic cells with one added atom of the guest. Many starts were proposed by a learned potential, and r²SCAN found every structure here, with a cutoff of 330 eV, coarse grids and a held total spin. Energies are single points at those structures, with a free spin and the program's search for lower electronic states, in r²SCAN, r²SCAN+rVV10 and PBEsol at 570 eV, and in HSE06 and DD-PBE0 at 510 eV. (The cutoffs are smooth, and the program's warnings quote their upper ends, 10% higher.) Another method may prefer another site, spin or path than r²SCAN's. DD-PBE0 is PBE0 with 1/ε∞ of exact exchange, here 0.43. A full shell with a wide gap was tested for a magnetic state only in r²SCAN. There is no spin–orbit coupling, and no thermal or zero-point term. A cell's highest filled and lowest empty Kohn–Sham levels are given where they lie at the guest, shifted for its images, which can put them outside the gap.", "cells": "The film is modelled by 5 periodic cells, with no surface, which were chosen from 12 for a low energy and a wide gap. Each was built from chosen groups, with no dangling bond, by Wooten, Winer and Weaire's bond switching on our own rough springs, at a chosen 2.2 g/cm³, so its chemistry is assumed, and a deposited film has more defects. The learned potential PET-MAD-S 1.6 then relaxed each, with or without a brief anneal, and kept whichever of 30 or more local disturbances lowered it, and r²SCAN+rVV10 relaxed it to zero stress. This record uses 2 of them.", "check_against_measurements": "We found no measured energy of solution or charge level to check these against. Ten ions' bonds in silica, two silicate glasses and As₂Se₃ were a mean of 3.7% from those in X-ray absorption, and mostly too long, which missed our mark of 3%. The measured ions have compensating charges nearby, which these lack, and six are in a glass of another composition.", "known_errors": "Cells scatter by a median 0.14 eV, and in 10 trials another seed's first search moved the stablest energy by a mean of 0.15 eV (each about 6% of a typical one), and at worst by 0.65 eV. In cells four times as large, 9 energies at charge +1 moved by a mean of 0.02 eV (about 1%), 16 at +2 by 0.10 eV (2%), and 10 at higher charges by 0.25 eV (5%), and at worst by 0.53 eV. About a tenth of charged sites have a potential that is centred away from the guest, and can be further off. VASP's r²SCAN, at the same structures, differed from 21 energies of solution by a mean of 0.04 eV (1.5%). A search twice as hard found a site over 0.1 eV lower for 16 of 81 charges, and ended that much higher for 3. Real films have rarer and deeper sites, and other defects, than a few small cells do, and their density may differ.", "film_alone": {"atoms_in_a_cell": {"Si": 40, "O": 70}, "density_g_per_cm3": 2.28, "r²SCAN_permittivity_at_Γ_as_a_median_of_three_cells": {"static": 4.16, "optical": 2.35}, "gap_at_Γ_eV": {"r²SCAN": 4.88, "r²SCAN+rVV10": 4.83, "PBEsol": 4.38, "HSE06": 5.78, "DD-PBE0": 8.06}}, "definitions": "An energy of solution is that of moving one atom from its own crystal (fcc Pt, relaxed in each semilocal method on a dense mesh), or from the vacuum, to the lowest site found in a cell. Any electrons go to or from the middle of that method's gap. A real contact sets another Fermi level, and each eV higher adds the charge × 1 eV, so a negative energy needn't mean that the metal dissolves. A charge is the whole cell's, and needn't be the guest's oxidation state. Its images are corrected by Kumagai and Oba's scheme. Charges from −1 to +3 were tried. A learned potential relaxed over 100 starts in a cell, in its voids and its bonds, and at each charge r²SCAN relaxed the lowest few and some others. In cell 1 r²SCAN also started from low sites found there for Ni. The guest replaces no atom, so a slow reaction with the film could end lower. A charge has values only if r²SCAN leaves no loose electron, hole or spin in the film in at least half of the cells, though the film's own bonds may take up or give a pair of electrons. A level under 0 or over the gap lies in a band. Two of the film's atoms count as bonded up to 0.33 Å over their covalent radii's sum, unless both are Si, Ge, B or P and they share two or more N, O or C neighbours. A bond is listed as broken or made only if their distance also changes by over 0.5 Å, and a metal's contacts with metals, Si or Ge aren't listed.", "stablest_charge_at_mid-gap": {"r²SCAN": "0", "r²SCAN+rVV10": "0", "PBEsol": "0", "HSE06": "0", "DD-PBE0": "0"}, "its_mean_energy_of_solution_eV": {"from_its_crystal": {"r²SCAN": 1.34, "r²SCAN+rVV10": 1.4, "PBEsol": 1.64}, "from_the_free_atom": {"r²SCAN": -4.33, "r²SCAN+rVV10": -4.71, "PBEsol": -4.77, "HSE06": -3.51, "DD-PBE0": -3.18}}, "references'_moments_μB": {"the_free_atom": 2.0}, "mean_charge_levels_over_the_valence_edge_eV": {"r²SCAN": {"+2/0": 0.67, "0/−1": 3.64}, "r²SCAN+rVV10": {"+2/0": 0.67, "0/−1": 3.59}, "PBEsol": {"+2/0": 0.55, "0/−1": 3.11}, "HSE06": {"+2/0": 1.23, "0/−1": 4.25}, "DD-PBE0": {"+2/0": 2.52, "0/−1": 5.63}}, "methods_agree_on": {"the_stablest_charge": true, "the_sign_from_its_crystal": true, "the_sign_from_the_free_atom": true}, "by_charge": {"−1": {"mean_from_its_crystal_eV": {"r²SCAN": 2.54, "r²SCAN+rVV10": 2.57, "PBEsol": 2.56}, "mean_from_the_free_atom_eV": {"r²SCAN": -3.13, "r²SCAN+rVV10": -3.54, "PBEsol": -3.85, "HSE06": -2.15, "DD-PBE0": -1.58}, "r²SCAN_lowest_sites": {"cell 1": {"from_its_crystal_eV": 2.64, "charge_correction_in_that_eV": 0.4, "film's_bonds_changed": {"broken": {"Si–Si": 2}, "made": {"Si–Si": 1}}, "neighbours_Å": "Si 2.30, Si 2.32, Si 2.41, Si 2.43", "cell's_moment_μB": 1.0, "guest's_Hirshfeld_moment_μB": 0.37, "highest_filled_level": {"over_the_film's_valence_edge_eV": 3.23, "share_on_the_guest": 0.32}, "lowest_empty_level": {"over_the_film's_valence_edge_eV": 4.24, "share_on_the_guest": 0.34}, "atoms_within_3.6_Å_of_the_guest_xyz": "Si 0.20 1.44 1.78; Si 1.96 1.23 0.05; Si 1.12 -1.05 -1.86; Si -2.25 -0.15 0.90; O -2.79 -1.12 -0.31; O 1.77 1.96 1.53; O -0.70 2.75 1.41; O 1.65 -2.47 -1.24; O 2.01 2.36 -1.14; O 0.01 -1.40 -3.04; O 3.43 0.53 0.11; O -0.04 1.08 3.37"}, "cell 2": {"from_its_crystal_eV": 2.43, "charge_correction_in_that_eV": 0.37, "film's_bonds_changed": {"broken": {"Si–Si": 2}, "made": {"Si–Si": 1}}, "neighbours_Å": "Si 2.26, Si 2.35, Si 2.41, Si 2.46", "cell's_moment_μB": 1.0, "guest's_Hirshfeld_moment_μB": 0.36, "highest_filled_level": {"over_the_film's_valence_edge_eV": 3.19, "share_on_the_guest": 0.32}, "lowest_empty_level": {"over_the_film's_valence_edge_eV": 4.22, "share_on_the_guest": 0.32}, "atoms_within_3.6_Å_of_the_guest_xyz": "Si -2.15 0.62 0.34; Si -0.86 -0.62 2.09; Si 1.21 -1.98 0.66; Si -0.27 1.50 -1.93; O -2.41 -0.08 1.82; O -2.99 -0.07 -0.88; O 2.62 -1.70 -0.16; O 0.50 -3.30 -0.01; O -0.05 -0.02 3.38; O -0.05 0.64 -3.34; O -2.75 2.13 0.58; O -1.17 -2.16 2.55"}}}, "0": {"mean_from_its_crystal_eV": {"r²SCAN": 1.34, "r²SCAN+rVV10": 1.4, "PBEsol": 1.64}, "mean_from_the_free_atom_eV": {"r²SCAN": -4.33, "r²SCAN+rVV10": -4.71, "PBEsol": -4.77, "HSE06": -3.51, "DD-PBE0": -3.18}, "r²SCAN_lowest_sites": {"cell 1": {"from_its_crystal_eV": 1.33, "film's_bonds_changed": {"broken": {"Si–Si": 1}}, "neighbours_Å": "Si 2.20, Si 2.23", "cell's_moment_μB": 0, "highest_filled_level": {"over_the_film's_valence_edge_eV": 0.53, "share_on_the_guest": 0.84}, "lowest_empty_level": {"over_the_film's_valence_edge_eV": 4.49, "share_on_the_guest": 0.38}, "atoms_within_3.6_Å_of_the_guest_xyz": "Si 0.35 0.01 2.17; Si -1.49 1.59 0.46; O 2.09 -1.60 -0.86; O 1.28 0.21 -2.48; O -1.47 2.39 -0.98; O 0.97 -1.46 2.48; O 1.46 1.17 2.46; O -1.01 2.77 1.49; O -2.97 1.13 0.97; O -0.82 0.16 3.30; O 1.18 3.21 -0.71; Si 2.48 -0.89 -2.28; Si -0.21 3.21 -1.59"}, "cell 2": {"from_its_crystal_eV": 1.34, "film's_bonds_changed": {"broken": {"Si–Si": 1}}, "neighbours_Å": "Si 2.22, Si 2.24, O 2.41", "cell's_moment_μB": 0, "highest_filled_level": {"over_the_film's_valence_edge_eV": 0.56, "share_on_the_guest": 0.57}, "atoms_within_3.6_Å_of_the_guest_xyz": "Si -2.11 0.34 0.63; Si -0.59 1.40 -1.65; O 1.69 -1.60 0.61; O -2.21 -0.55 1.99; Si 0.63 -2.52 1.55; O -0.36 0.50 -3.00; O -3.09 -0.28 -0.51; O 1.83 2.64 0.34; Si -1.03 -1.36 2.74; Si 1.04 2.95 -1.08; O -2.73 1.76 1.13; Si 3.18 -1.05 1.11; O -1.97 2.26 -1.91"}}}, "+1": {"mean_from_its_crystal_eV": {"r²SCAN": 3.22, "r²SCAN+rVV10": 3.22, "PBEsol": 3.45}, "mean_from_the_free_atom_eV": {"r²SCAN": -2.45, "r²SCAN+rVV10": -2.88, "PBEsol": -2.97, "HSE06": -1.59, "DD-PBE0": -1.41}, "r²SCAN_lowest_sites": {"cell 1": {"from_its_crystal_eV": 3.67, "charge_correction_in_that_eV": 0.36, "film's_bonds_changed": {"broken": {"Si–Si": 2, "Si–O": 1}, "made": {"Si–O": 1}}, "neighbours_Å": "Si 2.28, Si 2.31, Si 2.34", "cell's_moment_μB": 1.0, "guest's_Hirshfeld_moment_μB": 0.25, "highest_filled_level": {"over_the_film's_valence_edge_eV": -0.41, "share_on_the_guest": 0.25}, "lowest_empty_level": {"over_the_film's_valence_edge_eV": 1.27, "share_on_the_guest": 0.32}, "atoms_within_3.6_Å_of_the_guest_xyz": "Si 0.04 1.07 2.01; Si 0.14 1.55 -1.71; Si 2.30 -0.37 0.17; O -2.43 -0.71 -1.14; O -1.43 1.51 -2.06; O 0.07 -0.24 2.97; O -1.84 -1.57 1.81; O 0.08 -2.96 -0.62; O 2.36 -1.98 -0.03; O 0.93 0.80 -2.87; O 3.02 0.42 -1.01; Si -0.50 -1.75 2.72; O 0.61 -2.60 1.91; Si 1.26 -3.04 0.48; O 3.07 -0.12 1.56; O 1.15 2.09 2.52; Si -2.59 0.42 -2.32; O 0.56 3.08 -1.56"}, "cell 2": {"from_its_crystal_eV": 2.77, "charge_correction_in_that_eV": 0.32, "film's_bonds_changed": {"broken": {"Si–Si": 1}, "made": {"Si–O": 1}}, "neighbours_Å": "Si 2.22, Si 2.27, Si 2.34, O 2.35", "cell's_moment_μB": 1.0, "guest's_Hirshfeld_moment_μB": 0.29, "highest_filled_level": {"over_the_film's_valence_edge_eV": -0.2, "share_on_the_guest": 0.26}, "lowest_empty_level": {"over_the_film's_valence_edge_eV": 0.96, "share_on_the_guest": 0.28}, "atoms_within_3.6_Å_of_the_guest_xyz": "Si -0.88 -0.69 -1.92; Si -1.83 -1.25 0.48; Si 1.58 1.32 -1.11; O 0.47 1.49 1.76; O 2.52 1.14 0.24; O -2.33 -1.61 -1.14; O -1.65 0.53 -2.66; Si 2.12 1.61 1.76; O -1.43 -2.60 1.23; Si -0.75 2.61 1.78; O 1.15 2.86 -1.29; O -2.14 1.82 1.83; O -3.09 -0.57 1.21; O -0.25 -1.67 -3.03; O 2.37 0.87 -2.43; O -0.75 3.46 0.42"}}}, "+2": {"mean_from_its_crystal_eV": {"r²SCAN": 4.89, "r²SCAN+rVV10": 4.89, "PBEsol": 4.92}, "mean_from_the_free_atom_eV": {"r²SCAN": -0.78, "r²SCAN+rVV10": -1.22, "PBEsol": -1.49, "HSE06": -0.2, "DD-PBE0": -0.16}, "r²SCAN_lowest_sites": {"cell 1": {"from_its_crystal_eV": 5.48, "charge_correction_in_that_eV": 1.45, "film's_bonds_changed": {"broken": {"Si–Si": 2}, "made": {"Si–O": 1}}, "neighbours_Å": "Si 2.25, Si 2.26, Si 2.27, O 2.31, O 2.50", "cell's_moment_μB": 0, "lowest_empty_level": {"over_the_film's_valence_edge_eV": 1.14, "share_on_the_guest": 0.4}, "atoms_within_3.6_Å_of_the_guest_xyz": "Si -2.17 0.38 -0.45; Si -0.88 1.24 1.67; Si 0.01 -1.91 1.24; O 0.65 1.33 -1.77; O 1.58 -1.43 1.31; O -2.02 0.83 -1.98; O -2.29 1.73 0.80; O 0.01 2.55 1.87; Si -0.69 1.39 -2.78; O -0.23 -3.21 0.35; O -1.36 0.50 2.99; O -3.25 -0.70 -0.04; O 1.86 1.00 2.66; O -0.75 -2.01 2.64; Si 2.35 -0.55 2.47"}, "cell 2": {"from_its_crystal_eV": 4.29, "charge_correction_in_that_eV": 1.21, "film's_bonds_changed": {"broken": {"Si–Si": 1}, "made": {"Si–O": 2}}, "neighbours_Å": "Si 2.19, Si 2.20, O 2.25", "cell's_moment_μB": 0, "highest_filled_level": {"over_the_film's_valence_edge_eV": -1.73, "share_on_the_guest": 0.56}, "lowest_empty_level": {"over_the_film's_valence_edge_eV": 2.07, "share_on_the_guest": 0.37}, "atoms_within_3.6_Å_of_the_guest_xyz": "Si -1.29 -0.54 -1.69; Si -1.90 -0.83 0.74; O 1.66 1.24 0.87; Si 1.91 2.26 -0.37; O -2.65 -1.35 -0.75; O 2.23 1.36 -1.65; O -1.69 -2.10 1.66; O -2.09 0.70 -2.33; O -0.13 1.81 2.66; O -0.73 -1.57 -2.77; O -2.99 0.13 1.41; Si 1.45 1.76 2.46; O 0.77 3.28 -0.69"}}}}, "charges_with_no_value": {"+3": "In r²SCAN a hole lies in the film, or in a new bond between its anions, in most or all of the cells."}, "run_times": ["the guest's starting places, by geometry alone, 2 runs: 10 to 12 s each on 4 vCPUs (AMD EPYC 9755).", "relaxations with a learned potential, and not DFT, 20 runs (111 atoms): 4 to 25 s each on one shared H100.", "relaxations at each charge, in r²SCAN at the searches' cutoff, in our DFT code, 2 runs (111 atoms): 123 to 150 s each on one H100.", "relaxations at each charge, in r²SCAN at the searches' cutoff, in our DFT code, 4 runs (111 atoms): 62 to 329 s each on 4 vCPUs (AMD EPYC 9755).", "single points in r²SCAN, then r²SCAN+rVV10, then PBEsol, with the search for lower states, in our DFT code, 10 runs (110 to 111 atoms): 52 to 428 s each on 8 vCPUs (AMD EPYC, AMD EPYC 9755).", "single points in HSE06, then DD-PBE0, with the search for lower states, in our DFT code, 2 runs (110 atoms): 16 to 18 s each on one H200.", "relaxations of the film with the guest taken out, in r²SCAN at the searches' cutoff, in our DFT code, 2 runs (110 atoms): 299 to 562 s each on 4 vCPUs (AMD EPYC 9755).", "single points in r²SCAN, with the search for lower states, in our DFT code (110 atoms): 147 s on 8 vCPUs (AMD EPYC 9755).", "single points in HSE06, then DD-PBE0, with the search for lower states, in our DFT code, 8 runs (111 atoms): 23 to 38 s each on one H100.", "the free atom in r²SCAN, in our DFT code (1 atoms): 597 s on 8 vCPUs (Intel Xeon).", "the free atom in r²SCAN+rVV10, in our DFT code (1 atoms): 1,055 s on 8 vCPUs (Intel Xeon).", "the free atom in PBEsol, in our DFT code (1 atoms): 42 s on 8 vCPUs (AMD EPYC).", "the free atom in HSE06, in our DFT code (1 atoms): 280 s on 8 vCPUs (Intel Xeon).", "the free atom in DD-PBE0, in our DFT code (1 atoms): 213 s on 8 vCPUs (AMD EPYC 9755).", "the guest's own crystal, relaxed in r²SCAN, in our DFT code (1 atoms): 18 s on 8 vCPUs (Intel Xeon).", "the guest's own crystal, relaxed in r²SCAN+rVV10, in our DFT code (1 atoms): 19 s on 8 vCPUs (Intel Xeon).", "the guest's own crystal, relaxed in PBEsol, in our DFT code (1 atoms): 13 s on 8 vCPUs (Intel Xeon)."]}